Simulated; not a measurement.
{"formula": "W4SiB", "space_group": "P4/mcc", "property": "orbital make-up of the electronic states", "method": {"name": "r²SCAN, with Löwdin's projections of the states", "program": "our DFT code", "known_error": "In our tests on 61 crystals, our DFT code and VASP agreed within 0.05 eV on a centre and 1 point on a share nine times in ten, but another choice of orbitals often changes a share by 10 to 60% of itself, and typically moves a centre by 0.1 eV, or by 0.3 for an early metal's d and 0.7 for a metal's p."}, "notes": ["Our DFT code projects the states on free atoms' orbitals, made orthogonal by Löwdin's method, and our own script averages over energy, so counts and shares are approximate.", "A shell's centre is the mean energy of the middle 80% of its filled states, over all its element's atoms, and its marks are the means around their 10% and 90% points. Its count includes its share of the bonds, so a formally empty shell has one too.", "Energies are from the Fermi level, and states are counted down to −17 eV. A shell may have gaps between its marks, so its centre is a mean and needn't be a level. Weight in a distant band can pull a mark far out, and the centre too.", "Densities of states are of both spins, and are converged to about 5%, except beside narrow peaks and in dips. Those at the Fermi level are averaged over about 0.1 eV, so beside a steep edge they take in its tail.", "The rest of the states lies in shells that aren't named, such as most elements' outer s, or in no orbital, as between the atoms. Most metals' empty p shells aren't projected on, so their neighbours' counts and shares take in part of that weight.", "These states are calculated without spin–orbit coupling, which would split W 5d."], "structure": {"cell": {"a": 5.75, "c": 4.835}, "sites": [["W", "8m", 0.1782, 0.3464, 0], ["Si", "2a", 0, 0, 0.25], ["B", "2c", 0.5, 0.5, 0.25]], "relaxed_in": "r²SCAN", "starting_structure": "a calculated one from the Alexandria database"}, "values": {"filled_shells": {"W 5d": {"electrons_per_atom": 5.0, "centre_eV": -3.43, "lower_mark_eV": -6.8, "upper_mark_eV": -0.7}, "Si 3p": {"electrons_per_atom": 2.8, "centre_eV": -5.61, "lower_mark_eV": -9.6, "upper_mark_eV": -2.9}, "B 2p": {"electrons_per_atom": 2.6, "centre_eV": -4.88, "lower_mark_eV": -8.2, "upper_mark_eV": -2.4}}, "states_at_the_fermi_level_per_eV_per_atom": 0.48, "mean_states_per_eV_per_atom_in_ranges_from_the_fermi_level": {"−1.5 to 0 eV": 0.46, "−0.3 to 0 eV": 0.53, "0 to 0.3 eV": 0.53, "0 to 1.5 eV": 0.54}, "shares_at_the_fermi_level_percent": {"W 5d": 88, "B 2p": 3, "Si 3p": 2, "the rest": 7}, "states_at_the_fermi_level_per_eV_per_atom_of_its_element": {"W 5d": 0.63, "Si 3p": 0.069, "B 2p": 0.073}}, "ground_state": {"method": "r²SCAN", "program": "our DFT code", "energy_above_hull_meV_per_atom": 40, "magnetic_order": "none"}, "notes_on_the_results": {"notes": ["Within 1.5 eV of the Fermi level the density of states, per eV and atom and averaged over about 0.1 eV, is highest (0.67) at +1.35 eV. Within 1.5 eV of the Fermi level it is lowest (0.32) at −1.10 eV."]}, "run_times": {"this_property": ["Our DFT code, r²SCAN single point with density of states (12 atoms, 288 k-points, 2,016-point k-mesh for the density of states): 21 s on 16 vCPUs (AMD EPYC)."]}}